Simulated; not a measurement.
{"film": "amorphous In–Ga–Zn oxide (In:Ga:Zn = 5:1:3)", "defect": "one added H", "method": "Plane-wave PAW DFT in VASP 6.6.1, with the potentials In_d, Ga_d_GW, Zn, O and H, at 450 eV, in a periodic amorphous cell of about 72 metal atoms, made self-consistent at the one k-point (¼, ¼, ¼). Each run begins with a rough one in PBEsol, which in a charged cell gives a BRMIX warning, as it starts from neutral atoms. Every run is a single point at a structure that r²SCAN relaxed in our DFT code, in a cell that a learned potential had quenched. A defect's structure is a minimum from a search about one site. It needn't be the lowest there, nor its charge the stable one. The cell has one defect for about 100 O, and a uniform background cancels any charge. Its O are matched to the perfect film's by the least movement, which also names any vacant site, and a distance from the defect is from the nearest of that site and its H. r²SCAN and LAK are meta-GGAs, and HSE06 is a screened hybrid. A shift is a core electron's binding energy, as XPS sees it, less its element's mean in the perfect cell. An initial-state shift has no hole, and is that of the depth of r²SCAN's 1s level, for the metals too. A shift with the hole comes from the cost in total energy of taking an electron from one atom's O 1s, In 3d, Ga 2p or Zn 2p shell and out of the cell, while the valence electrons relax, without spin, and the atoms and the other core electrons are held. That cost less the 1s level's depth is set against its mean over eight O, or two atoms of that metal, drawn at random from the perfect cell, and the difference is added to the initial-state shift. A defect's cell is aligned with the perfect one on the levels of the half of the atoms that lie furthest from the defect. The atoms described are any hydroxyl's O, the nearest metal to any H on metal and, where electrons are trapped, the nearby metal or pair of metals whose spheres gain most s electrons in r²SCAN. Beside an H, those must also match the metals that hold the electrons in our DFT code. If that leaves no O or no metal, the most changed one is added, which is that within 4 Å whose 1s level the defect moves most, up or down. In, Ga and Zn count as bonded to O within 2.65, 2.35 and 2.5 Å, and to H within 2.45, 2.2 and 2.25, and H to O within 1.3.", "film's_making": "The film is modelled by 6 cubic, periodic and stoichiometric cells of 168 atoms, with no surface and no hydrogen of their own. A learned potential cooled each from a melt, at 10 K/ps from 1,900 to 700 K, at no pressure. 2 more of this film's cells were dropped for beginning to crystallise. r²SCAN relaxed the cells to zero pressure, though a cube keeps a shear stress of about 1 GPa, and aged them: it put a vacancy (neutral, and +2) or a proton at each O, or a hydride beside each metal atom, relaxed, undid that and relaxed again, and kept any form that was over 0.04 eV lower with no O–O or metal–metal bond. A wider search can still find lower ones. A sputtered or ALD film isn't made so, and its structure may differ.", "known_errors": "An initial-state shift can have the wrong sign beside a defect: in our first 450 or so defects, r²SCAN's hole added 0.4 to 1.0 eV at a hydroxyl, and took 0.3 to 1.0 eV from a metal with trapped electrons, 0.2 ± 0.1 from a hydride's metal and 0.1 ± 0.2 from an O beside a vacancy. Beside a charged defect that was alone, with no free carriers, the shifts would be roughly 0.2 eV higher for each positive charge and lower for each negative one, which can be 100% of them, and that isn't added. The few drawn atoms leave the zero of the shifts with a hole unsure by about 0.04 eV, or 8% of a shift of 0.5 eV. In five defects' cells, a cutoff of 600 eV or four k-points moved r²SCAN's shifts by at most 0.01 eV, or 2% of their mean size. Between gases, such shifts were within about 5% of those of PySCF with all electrons, though each metal had only two or three gases. No larger cell was tried, and no second code has repeated a film.", "lab_check": "Against hydroxyls' measured O 1s shifts in eight crystalline hydroxides and oxyhydroxides, r²SCAN's were 14% (0.16 eV) off on average, mostly too small, which passes our bar of 25%. LAK's and HSE06's were 12% off. In amorphous InGaZnO₄, ZnGa₂O₄ and ZnAl₂O₄, seven separations of O 1s from a metal's line, less the same in that metal's own oxide, were 92% (0.23 eV) off in r²SCAN, which misses that bar, though the sources themselves scatter by 0.1 to 0.3 eV. The shifts of metal–metal bonds in GaSe and InSe had the right sign and were 33% too small, but are too few for a test. No shift at a vacancy or a hydride was checked.", "series": "XPS shifts: added H atoms in amorphous In–Ga–Zn oxide (In:Ga:Zn = 5:1:3)", "cell": {"name": "cell 2, site 113, from a later search", "atoms_with_no_defect": "In40 Ga8 Zn24 O96", "side_Å": 12.97, "film's_density_g/cm³": 6.31}, "charge": "+1", "hydrogen_is": "a hydroxyl", "atoms_within_4_Å_of_the_defect_or_described_below,_by_their_numbers_in_this_cell,_xyz_in_Å": "H 168: 0.00 0.00 0.00; O 89: 0.43 -0.29 -0.85; O 160: 0.26 0.72 1.50; Ga 47: 1.77 -1.47 -0.01; In 14: 1.21 1.60 -1.55; O 113: -2.21 -1.50 0.82; O 125: 0.71 -2.49 1.07; Ga 45: -0.98 -2.65 0.27; In 7: -1.02 2.39 1.21; Zn 56: -0.93 -1.07 -2.59; Zn 59: 2.07 1.65 1.43; O 129: -0.29 2.95 -0.66; O 144: 2.90 -0.34 0.89; Ga 41: 0.00 0.18 3.20; O 72: -2.54 -0.05 -2.02; O 152: -0.91 -2.73 -1.54; O 108: -2.84 1.46 1.13; O 140: 2.47 2.66 -0.23; In 39: -3.67 -0.20 0.01; O 134: 2.91 0.55 -2.20; O 85: 2.38 -2.55 -1.36; O 131: 0.24 2.24 -3.20; O 147: 0.82 3.33 1.91", "about_this_form": ["The film doesn't go back once this defect is undone, so its changes include a lasting rearrangement."], "atoms": [{"line": "O 1s of atom 89", "is": "a hydroxyl's O", "neighbours_(and_how_many_O_each_metal_has)": "Ga at 1.97 Å (4 O), In at 2.16 Å (5 O), Zn at 2.35 Å (5 O); H at 0.994 Å", "from_the_defect_Å": 0.99, "in_the_perfect_film": "Ga at 1.93 Å (4 O), Zn at 2.09 Å (5 O), In at 2.15 Å (5 O), In at 2.18 Å (6 O)", "moved_from_there_Å": 0.27, "initial-state_shift_in_r²SCAN_eV": 1.07, "of_which_the_change_from_the_perfect_film_eV": 0.81, "shift_with_the_hole_eV": {"r²SCAN": 1.74, "LAK": 1.87, "HSE06": 1.78}}, {"line": "In 3d of atom 39", "is": "the most changed metal within 4 Å", "neighbours": "O at 2.12, 2.12, 2.16, 2.19, 2.33 and 2.46 Å; nearest metal Zn at 3.23 Å", "from_the_defect_Å": 3.67, "in_the_perfect_film": "O at 2.04, 2.12, 2.20, 2.22, 2.37 and 2.49 Å; nearest metal In at 3.05 Å", "moved_from_there_Å": 0.3, "initial-state_shift_in_r²SCAN_eV": -0.18, "of_which_the_change_from_the_perfect_film_eV": -0.61, "shift_with_the_hole_eV": {"r²SCAN": -0.2, "LAK": -0.19, "HSE06": -0.24}}], "other_atoms_within_4_Å": {"columns": "the atom (and its neighbours), its distance from the defect in Å, its initial-state shift in r²SCAN, and the change in that from the perfect film, in eV", "rows": ["O 160 (InGaZn) 1.68 0.22 0.43", "Ga 47 (4 O) 2.30 0.17 0.23", "In 14 (5 O) 2.54 -0.01 0.23", "O 113 (InGaZn, was In2GaZn) 2.79 -0.34 -0.85", "O 125 (InGa2) 2.80 0.14 0.10", "Ga 45 (4 O) 2.84 -0.36 -0.36", "In 7 (5 O, was 6 O) 2.87 -0.18 -0.33", "Zn 56 (5 O) 2.96 0.13 0.10", "Zn 59 (5 O) 3.01 -0.01 0.37", "O 129 (In4) 3.03 -0.17 0.22", "O 144 (InGaZn2) 3.05 0.32 0.27", "Ga 41 (4 O) 3.20 0.12 0.12", "O 72 (In2Zn2, was In3Zn2) 3.25 -0.02 -0.34", "O 152 (InGaZn2) 3.26 -0.21 0.01", "O 108 (In3, was In4) 3.39 -0.39 -0.70", "O 140 (In2Zn2) 3.63 -0.07 0.13", "O 134 (In3Zn) 3.69 0.15 0.06", "O 85 (In2Ga) 3.74 0.03 0.27", "O 131 (In3) 3.91 -0.23 0.10", "O 147 (In3Zn, was In2Zn) 3.93 -0.06 0.71"]}, "initial-state_shifts_in_r²SCAN_of_the_cell's_95_O_other_than_a_hydroxyl's": {"mean_change_from_the_perfect_film_of_the_13_within_4_Å_eV": 0.03, "greatest_eV": {"here": 1.1, "at_the_same_sites_in_the_perfect_film": 1.08}, "number_over_+0.8_eV": {"here": 2, "at_the_same_sites_in_the_perfect_film": 2}}, "rough_addition_to_the_shifts_beside_the_defect_if_it_were_alone,_with_no_background_or_free_carriers,_as_a_point_charge_in_the_film's_calculated_static_permittivity_eV": 0.18, "mean_seconds_for_one_hole_on_16_vCPUs,_with_the_last_two_starting_from_r²SCAN's_orbitals": {"the start in PBEsol": 424, "r²SCAN": 564, "LAK": 765, "HSE06": 2497}, "run_times": ["r²SCAN ground state, with core levels and field gradients, in VASP, 2 runs (168 to 169 atoms): 593 to 1,114 s each on 16 vCPUs (AMD EPYC, Intel Xeon).", "single points with a core hole in r²SCAN, then LAK, then HSE06, in VASP, 2 runs (169 atoms): 2,743 to 5,760 s each on 16 vCPUs (AMD EPYC, Intel Xeon).", "LAK ground state, with core levels and field gradients, in VASP (169 atoms): 775 s on 16 vCPUs (AMD EPYC).", "HSE06 ground state, with core levels and field gradients, in VASP (169 atoms): 3,664 s on 16 vCPUs (AMD EPYC)."]}